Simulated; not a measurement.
{"formula": "Bi6SnTe10", "space_group": "R-3m", "property": "electric field gradients and quadrupole couplings", "method": {"name": "r²SCAN+rVV10", "program": "dft", "known_error": "In our tests on 74 crystals, 83 quadrupole couplings of various elements lay typically 10% from the measured ones, and within 25% four times in five, though small ones can be far off."}, "notes": ["The gradients are for atoms at rest. Vzz is the tensor's principal value of largest size. A coupling is the size of eQVzz/h, for the isotope's tabulated quadrupole moment Q (Stone, IAEA, INDC(NDS)-0833, 2021, and for Bi arXiv:2503.19488). A site's number counts its element's sites in the structure's order. The gradients are calculated with harder PAW data than usual, which can change the gradients at elements other than Bi by about a tenth.", "Spin–orbit coupling is left out, which can move the gradients at and beside Bi, Sn and Te. In our tests it moved some heavy elements' by next to nothing, and Bi's in Bi₂Se₃ by over half.", "The remaining notes are on the crystal's structure and ground state.", "The ground state's band edges weren't searched for again with spin–orbit coupling, so its gap with that may be too wide. The ground state's two gaps alone don't show whether spin–orbit coupling has inverted the bands.", "Without spin–orbit coupling, the gap in r²SCAN+rVV10 of a compound of Pb, Bi or Po can be far wider than the real one, as it is in PbTe and Bi₂Te₃.", "With spin–orbit coupling a gap in r²SCAN+rVV10 is usually too narrow, unless the bands are inverted, so it needn't be nearer the real one than the gap without."], "structure": {"cell": {"a": 4.403, "c": 105.11}, "sites": [["Bi", "6c", 0, 0, 0.2356], ["Bi", "6c", 0, 0, 0.2961], ["Bi", "6c", 0, 0, 0.4698], ["Sn", "3a", 0, 0, 0], ["Te", "6c", 0, 0, 0.0534], ["Te", "6c", 0, 0, 0.1171], ["Te", "6c", 0, 0, 0.1806], ["Te", "6c", 0, 0, 0.351], ["Te", "6c", 0, 0, 0.4148]], "relaxed_in": "r²SCAN+rVV10", "starting_structure": "a guess, made by putting other elements into another crystal's structure, and relaxing or resizing it with learned potentials"}, "values": {"sites": {"Bi1": {"Vzz_1e21_V_per_m2": 2.88, "asymmetry": 0.0, "Vzz_axis": "along c", "isotope": "209Bi", "quadrupole_coupling_size_MHz": 29.4, "highest_NQR_line_MHz": 4.9}, "Bi2": {"Vzz_1e21_V_per_m2": 1.61, "asymmetry": 0.0, "Vzz_axis": "along c", "isotope": "209Bi", "quadrupole_coupling_size_MHz": 16.4, "highest_NQR_line_MHz": 2.73}, "Bi3": {"Vzz_1e21_V_per_m2": 2.96, "asymmetry": 0.0, "Vzz_axis": "along c", "isotope": "209Bi", "quadrupole_coupling_size_MHz": 30.2, "highest_NQR_line_MHz": 5.03}, "Sn": {"Vzz_1e21_V_per_m2": 0.62, "asymmetry": 0.0}, "Te1": {"Vzz_1e21_V_per_m2": -4.78, "asymmetry": 0.0}, "Te2": {"Vzz_1e21_V_per_m2": 9.97, "asymmetry": 0.0}, "Te3": {"Vzz_1e21_V_per_m2": -4.55, "asymmetry": 0.0}, "Te4": {"Vzz_1e21_V_per_m2": 7.32, "asymmetry": 0.0}, "Te5": {"Vzz_1e21_V_per_m2": -4.54, "asymmetry": 0.0}}}, "ground_state": {"method": "r²SCAN+rVV10", "program": "dft", "energy_above_hull_meV_per_atom": 0, "magnetic_order": "none"}, "notes_on_the_results": {"notes": ["By Löwdin's projections, Bi1's p orbital along the axis of Vzz holds 0.86 electrons, and the two across it 0.87 each on average; Bi2's p orbital along the axis of Vzz holds 0.87 electrons, and the two across it 0.88 each on average; Bi3's p orbital along the axis of Vzz holds 0.86 electrons, and the two across it 0.87 each on average. These counts move charge from anions to cations, so they compare only between sites with like neighbours, and to about 0.03 electron. In our tests an imbalance of under 0.2 electron followed the gradient poorly."]}, "run_times": {"this_property": ["r²SCAN+rVV10 single point with electric field gradients (17 atoms, 100 k-points, 800 eV cutoff): 69 s on 16 vCPUs (AMD EPYC).", "r²SCAN+rVV10 single point (17 atoms, 100 k-points): 23 s on 16 vCPUs (AMD EPYC).", "Together these used 25 vCPU-minutes."]}}